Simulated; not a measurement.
{"formula": "Ca2Pt3AuGa4", "space_group": "P-4m2", "property": "Mössbauer parameters", "of": {"nucleus": "197Au"}, "method": {"name": "r²SCAN", "program": "dft", "known_error": "Those of linear gold(I) were 11 to 38% too small, and those of square-planar gold(III) up to 1.9 mm/s off, most of all where the measured one is near zero."}, "notes": ["Spin–orbit coupling is left out, which can move the gradients at and beside Pt and Au. In our tests it moved some heavy elements' by next to nothing, and Bi's in Bi₂Se₃ by over half.", "The line was fitted to shifts from −1.47 to +2.45 mm/s, so one outside that range may be further off."], "structure": {"cell": {"a": 4.331, "c": 10.235}, "sites": [["Ca", "2g", 0, 0.5, 0.2511], ["Pt", "1a", 0, 0, 0], ["Pt", "2g", 0, 0.5, 0.629], ["Au", "1b", 0.5, 0.5, 0], ["Ga", "1c", 0.5, 0.5, 0.5], ["Ga", "1d", 0, 0, 0.5], ["Ga", "2g", 0, 0.5, 0.8684]], "relaxed_in": "r²SCAN", "starting_structure": "a calculated one from the Alexandria database"}, "values": {"sites": {"Au": {"isomer_shift_mm_per_s": null, "quadrupole_splitting_mm_per_s": 1.77, "Vzz_1e21_V_per_m2": 16.7, "asymmetry": 0, "Vzz_axis": "along c"}}}, "ground_state": {"method": "r²SCAN", "program": "dft", "energy_above_hull_meV_per_atom": 16, "magnetic_order": "none"}, "notes_on_the_results": {"notes": ["The parameters are for atoms at rest. Velocities are for the γ ray of 77.3 keV. The splitting has the sign of eQVzz, for the ground level's tabulated quadrupole moment Q of +547 mb (Stone, IAEA, INDC(NDS)-0833, 2021).", "At Au the isomer shift comes out as +3.38 mm/s.", "By Löwdin's projections in the DFT code, Au's d orbitals hold 9.59 electrons, and dxy + dx²−y² − (dxz + dyz)/2 − dz² is −0.01, with z along the axis of Vzz. These counts move charge from anions to cations, so they compare only between sites with like neighbours, and to about 0.03 electron. A positive imbalance makes Vzz more positive, but uneven p orbitals, which aren't counted, often outweigh it.", "The isomer shift is against a source in Pt, from the density at the nucleus by a straight line that is fitted to the measured shifts of 12 sites. It misses those by nearly a fifth of their range, so the shift isn't given as a value."]}, "run_times": {"this_property": ["r²SCAN single point with electric field gradients (10 atoms, 2,048 k-points): 97 s on 4 vCPUs (Intel Xeon).", "r²SCAN single point with electric field gradients on a coarser k-mesh as a check (10 atoms, 968 k-points): 68 s on 4 vCPUs (Intel Xeon).", "r²SCAN single point (10 atoms, 486 k-points): 43 s on 4 vCPUs (AMD EPYC).", "Together these used 14 vCPU-minutes."]}}